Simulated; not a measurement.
{"formula": "LiRaYS3", "space_group": "Cmcm", "property": "refractive index and optical absorption", "method": {"name": "r²SCAN by independent particles, moved to HSE06's gap, without excitons, local fields, phonons or spin–orbit coupling", "program": "dft", "known_error": "In our tests on 54 crystals with direct gaps over 1.2 eV, it missed the refractive index measured below the gap by 3% on average, while Abbe numbers were about a quarter too high, and absorption near the edge was often only half the measured."}, "notes": ["The onsets share the error of HSE06's gap. In our tests on 150 semiconductors to which it gave 1 to 4 eV, HSE06 missed the measured gap by 0.3 eV on average, and was up to about 1 eV too narrow in ionic ones.", "Coordinates of k are in the reciprocal axes of the conventional cell.", "The remaining notes are on the crystal's structure and ground state.", "Nearly all the compounds of Ra from which the hull is built are copies of like elements' compounds, so a missing competing phase is likelier than usual.", "The gap in r²SCAN is typically 20 to 30% too narrow, by our tests."], "structure": {"cell": {"a": 4.132, "b": 13.813, "c": 10.338}, "sites": [["Li", "4c", 0, 0.4688, 0.25], ["Ra", "4c", 0, 0.7431, 0.25], ["Y", "4a", 0, 0, 0], ["S", "4c", 0, 0.0608, 0.25], ["S", "8f", 0, 0.3724, 0.0583]], "relaxed_in": "r²SCAN", "starting_structure": "a guess, made by putting other elements into another crystal's structure, with its cell estimated from like compounds, by learned potentials and a fit to DFT's volumes"}, "values": {"refractive_index_at_long_wavelengths": 2.23, "electronic_permittivity": 4.97, "refractive_index_at_589_nm": 2.33, "refractive_index_at_589_nm_by_polarisation": {"along a": 2.36, "along b": 2.3, "along c": 2.32}, "birefringence_at_long_wavelengths": 0.047, "birefringence_at_589_nm": 0.059, "abbe_number": 17, "onset_of_direct_absorption_at_1_per_μm_eV": 3.38, "onset_above_band_gap_eV": 0.51, "onset_of_direct_absorption_at_10_per_μm_eV": 4.26, "direct_absorption_at_589_nm_per_μm": 0, "efficiency_of_an_ideal_solar_cell_0.5_μm_thick_by_direct_absorption_percent": 1.7}, "ground_state": {"method": "r²SCAN", "program": "dft", "energy_above_hull_meV_per_atom": 0, "magnetic_order": "none"}, "notes_on_the_results": {"notes": ["Every transition is moved up by 0.52 eV, which makes the least direct gap 3.06 eV, as in HSE06. The band gap in HSE06 is 2.86 eV, and without phonons nothing is absorbed between the two.", "The transition across r²SCAN's least direct gap, at the zone-boundary point k = (0, 1, 0), is weak: its Kane energy 2|p|²/m is 0.14 eV, as a mean over polarisations (0.00 along a, 0.00 along b and 0.41 along c). The first transition at that point whose mean Kane energy is 1 eV or more lies 0.67 eV higher.", "Direct absorption that is under 1 per μm, but can still matter in a thick piece, begins at the least direct gap of 3.06 eV.", "Some polarisation reaches 1 per μm at 3.33 eV, and at 3.64 eV all of them do, a spread of 0.32 eV. By axis, it is first reached at 3.33 eV along a, 3.64 eV along b and 3.48 eV along c.", "Up to 10 eV, the mean ε₂, smoothed by 0.1 eV, has peaks of 7.4 at 5.3 eV and 7.8 at 7.4 eV.", "Sunlight (AM1.5G) offers 2.7 mA/cm² above the band gap of 2.86 eV, of which a film 500 nm thick on a mirror, with no reflection at its front, absorbs 0.7 by direct transitions. With only the radiative loss of a perfect absorber with that gap, a film's efficiency would be 1.7%.", "Spin–orbit coupling, which is left out, narrows the band gap by 0.06 eV, but hardly changes the least direct one."]}, "run_times": {"this_property": ["HSE06 single point with band energies (12 atoms, 48 k-points, bands at 1 k-point): 36 s on 16 vCPUs (AMD EPYC).", "r²SCAN single point with independent-particle optics, 2 runs (12 atoms, 81 k-points): 27 s (1 k-point for the optics, 45 empty bands) and 9.2 min (75 empty bands, k·p interpolation between the k-points) on 4 vCPUs (Intel Xeon).", "Together these used 48 vCPU-minutes."]}}